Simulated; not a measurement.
{"formula": "K6O2S", "space_group": "C2/m", "property": "effective masses", "method": {"name": "r²SCAN+rVV10 without spin–orbit coupling or phonons, as the bare bands' conductivity masses, averaged over each edge's carriers at 300 K", "program": "The DFT code and BoltzTraP2 26.3.1"}, "notes": ["A carrier's mass is the harmonic mean over directions.", "The distance to the next band is the least at one k-point, among the states within 0.1 eV of the edge.", "Values are capped at 50 mₑ. A heavier mass is only rough, and the interpolation's noise can make it far too light.", "Coordinates of k are in the reciprocal axes of the conventional cell."], "caution": "Some of these results are doubtful; see the notes after them.", "structure": {"cell": {"a": 13.342, "b": 5.09, "c": 9.389, "beta": 119.94}, "sites": [["K", "4i", 0.0153, 0, 0.676], ["K", "4i", 0.2608, 0, 0.3954], ["K", "4i", 0.3418, 0, 0.8956], ["O", "4i", 0.1773, 0, 0.6031], ["S", "2a", 0, 0, 0]], "relaxed_in": "r²SCAN+rVV10", "starting_structure": "a calculated one from the Alexandria database"}, "values": {"electron_mass_mₑ": 0.46, "electron_masses_by_direction_mₑ": {"at 2° from a": 0.44, "along b": 0.46, "at 2° from the normal to the ab plane": 0.49}, "electron_density_of_states_mass_mₑ": 0.45, "effective_density_of_conduction_states_at_300_K_per_cm3": 7.5e+18, "conduction_bottom_at": "Γ", "distance_to_the_next_conduction_band_eV": 1.67, "hole_mass_mₑ": 9.5, "hole_masses_by_direction_mₑ": {"along b": 3.5, "at 2° from a": 34, "at 2° from the normal to the ab plane": "over 50"}, "hole_density_of_states_mass_mₑ": 16, "effective_density_of_valence_states_at_300_K_per_cm3": 1.6e+21, "valence_top_at": "zone-boundary point k = (1, 0, 0)", "distance_to_the_next_valence_band_eV": 0.0}, "ground_state": {"method": "r²SCAN+rVV10", "program": "dft", "energy_above_hull_meV_per_atom": 77, "magnetic_order": "none"}, "notes_on_the_results": {"notes": ["The valence band comes within 0.02 eV of its top at Γ too.", "Holes, whose edge lies at the zone-boundary point k = (1, 0, 0): 3.54 mₑ along b, 34.2 at 2° from a and 230 at 2° from the normal to the ab plane, with a harmonic mean of 9.50. Their band comes within 0.02 eV of that edge at Γ, where the gap counts as direct. Their density-of-states mass, with all bands and valleys, is 16.0 mₑ. At the edge's own wavevector, the next band lies 0.13 eV lower. Among the states within 0.1 eV of the edge, that vertical distance falls to zero.", "The gap of these bands, 0.90 eV, is well under HSE06's with spin–orbit coupling, 1.79, so their edges may be other states than the real ones, or have other shapes.", "The remaining notes are on the crystal's structure and ground state.", "At its size, the gap in r²SCAN+rVV10 is typically 20 to 40% too narrow, by our tests, and can be under half the real one."], "on_the_method": {"known_error": "We have no test on bands as narrow as its holes', whose masses depend strongly on the functional, and whose real carriers often hop as small polarons."}}, "run_times": {"this_property": ["r²SCAN+rVV10 single point with band energies, 5 runs (9 atoms, 100 k-points): from 5 s (bands at 57 k-points) to 20 s (bands at 274 k-points) on 16 vCPUs (Intel Xeon), summing to 64 s.", "r²SCAN+rVV10 single point with band energies (9 atoms, 100 k-points, bands at 1 k-point): 18 s on 4 vCPUs (Intel Xeon).", "BoltzTraP2, band interpolation and Boltzmann transport (9 atoms, 7 bands, 515 irreducible k-points): 5 s on 4 vCPUs (AMD EPYC).", "Together these used 19 vCPU-minutes."]}}